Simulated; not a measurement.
{"formula": "Ca3Si2", "space_group": "P4/mbm", "property": "relaxed structure and formation energy", "method": {"name": "r²SCAN", "program": "dft", "known_error": "On alloys and other crystals with few anions or none in our tests, it missed measured formation enthalpies by 0.05 eV per atom and volumes by 1.5% on average. Its competing phases and elements may have used any of our builds. Put on one zero, their energies agreed within 0.13 meV per atom in nine of ten, but about one magnetic run in fifty ended in another state."}, "notes": ["A learned potential took the relaxation's first steps, and DFT finished it. No distortion of lower symmetry was looked for, except any that an order of spins or orbitals brings, so the crystal may be unstable against one.", "The hull is built from a list of measured and predicted phases of these elements, in the same method. Most of those were relaxed by a learned potential and then loosely by DFT, which in a few left the potential's cell as it was.", "The states at the Fermi level are averaged over about 0.1 eV.", "A label such as Ca1 counts that element's sites, in the structure's order.", "The formation energy is relative to fcc Ca and diamond Si.", "Our list of phases has no other structure of this formula, so none was compared."], "caution": "Some of these results are doubtful; see the notes after them.", "structure": {"cell": {"a": 7.746, "c": 4.388}, "sites": [["Ca", "2a", 0, 0, 0], ["Ca", "4h", 0.174, 0.674, 0.5], ["Si", "4g", 0.3905, 0.8905, 0]], "relaxed_in": "r²SCAN", "before_relaxation": {"source": "a calculated one from the Alexandria database", "space_group": "P4/mbm", "cell": {"a": 7.717, "c": 4.423}, "sites": [["Ca", "2a", 0, 0, 0], ["Ca", "4h", 0.1736, 0.6736, 0.5], ["Si", "4g", 0.389, 0.889, 0]]}}, "values": {"formation_energy_eV_per_atom": -0.492, "energy_above_hull_meV_per_atom": 81, "cohesive_energy_eV_per_atom": 3.61, "band_gap_eV": 0.0, "states_at_fermi_level_per_eV_per_atom": 0.5, "unenhanced_sommerfeld_coefficient_mJ_per_K2_per_mol_of_atoms": 1.18, "density_g_per_cm3": 2.23, "volume_Å3_per_atom": 26.33, "magnetic_order": "ferromagnetic", "kind_of_order_is_decided_in_this_method": false, "net_moment_μB_per_formula_unit": 0.53, "dimensions_of_bonding": 3, "is_polar": false, "nearest_neighbours_Å": {"Si–Si": 2.4, "Ca–Si": 3.14}, "neighbours": {"Ca1": "4 Si at 3.14 Å and 8 Ca at 3.61 Å", "Ca2": "6 Si (4 at 3.14 and 2 at 3.23 Å) and 4 Ca at 3.61 Å", "Si": "1 Si at 2.40 Å and 8 Ca (6 at 3.14 and 2 at 3.23 Å)"}, "lowest_mixture_of_other_formulas": [{"formula": "Ca5Si3", "space_group": "I4/mcm", "share_of_atoms": 0.8, "formation_energy_eV_per_atom": -0.564, "structure_is_from": "the Materials Project"}, {"formula": "CaSi", "space_group": "Cmcm", "share_of_atoms": 0.2, "formation_energy_eV_per_atom": -0.609, "structure_is_from": "the Materials Project"}], "energy_above_that_mixture_meV_per_atom": 81}, "notes_on_the_results": {"notes": ["The magnetic order is undecided, since a rougher run with opposed spins, which are slight within the atomic spheres, ended near or below parallel spins and wasn't followed up. DFT often gives a metal weak moments that the real one lacks, so this one's may not be real."]}, "run_times": {"relaxation_and_ground_state": ["The learned potential PET-MAD, first guess at the structure, which DFT may not use (10 atoms): 16 s on 4 vCPUs (AMD EPYC).", "r²SCAN single point, 6 runs (10 atoms): from 9 s (128 k-points, light settings) to 27 s (128 k-points, spin-polarised, light settings) on 4 vCPUs (Intel Xeon), summing to 1.7 min.", "r²SCAN single point, 6 runs (spin-polarised): from 12 s (10 atoms, 350 k-points) to 32 s (20 atoms, 64 k-points, light settings) on 16 vCPUs (Intel Xeon), summing to 1.9 min.", "r²SCAN relaxation, 3 runs (10 atoms): from 8 s (144 k-points, spin-polarised, 7 steps) to 9 s (350 k-points, spin-polarised, 5 steps) on 16 vCPUs, summing to 25 s.", "r²SCAN single point with band energies (10 atoms, 350 k-points, bands at 108 k-points, spin-polarised): 23 s on 16 vCPUs (Intel Xeon).", "Together these used 50 vCPU-minutes."]}}